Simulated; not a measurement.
{"formula": "Ni3Ir", "space_group": "C2/m", "property": "magnetocrystalline anisotropy and orbital moments", "method": {"name": "r²SCAN with spin–orbit coupling, in the projected form, by second variation, summed by tetrahedra, without the spins' canting", "program": "dft", "known_error": "On 20 ferromagnetic metals in our tests, given their measured structures and orders, it had the measured easy direction for 16 and the anisotropy constant within a factor of two for 10, but another order can reverse its sign. r²SCAN has no unique form for spins that can tilt. On 60 random magnets with small cells, in the DFT code but with smearing, older PAW data and coarser k-meshes, the spin–orbit part in its multicollinear form, which we trust less, differed from the projected form's by a median of 21%, and had the other sign for 6."}, "notes": ["The anisotropy field is 2K/M, the magnetic hardness is √(K/μ₀M²), and the bound on the energy product is for a coercivity as large as that field.", "With so heavy an element, second variation can be a third off a self-consistent result.", "The anisotropy is for 0 K, and includes the dipolar energy. We haven't tested the orbital moments against measurements.", "An element's sites are numbered as they come in the structure.", "The remaining notes are on the crystal's structure and ground state.", "r²SCAN can give a metal moments that are too large, or that the real one lacks, and can choose the wrong order."], "values": {"anisotropy_constant_MJ_per_m3": 4.23, "anisotropy_energy_meV_per_magnetic_atom": 0.31, "easy_axis": "[0.05 0 1]", "hard_axis": "b", "direction_is_clear_of_the_k_point_error": true, "anisotropy_field_T": 16, "magnetic_hardness_parameter": 3.4, "bound_on_the_energy_product_kJ_per_m3": 92, "spin_magnetisation_T": 0.68, "orbital_moments_μB": {"spins along [0.05 0 1]": {"Ni1": 0.055, "Ni2": 0.05, "Ir": 0.067}, "spins along [1 0 0.16]": {"Ni1": 0.025, "Ni2": 0.059, "Ir": 0.062}}}, "structure": {"cell": {"a": 8.431, "b": 2.576, "c": 4.366, "beta": 100.57}, "sites": [["Ni", "2a", 0, 0, 0], ["Ni", "4i", 0.251, 0, 0.7544], ["Ir", "2d", 0, 0.5, 0.5]], "relaxed_in": "r²SCAN", "starting_structure": "a calculated one from the Alexandria database"}, "ground_state": {"method": "r²SCAN", "program": "dft", "energy_above_hull_meV_per_atom": 20, "magnetic_order": "ferromagnetic"}, "notes_on_the_results": {"notes": ["Spin–orbit coupling is added to the collinear state by second variation. In r²SCAN the spin moments within atomic spheres are Ni1 0.61, Ni2 0.87, Ir 0.56 μB. The magnetic atoms are taken to be those of Ni1, Ni2 and Ir.", "The easiest direction is [0.05 0 1]. Spins along [1 0 0.16] cost 0.308 meV per magnetic atom more, and along b, the hardest, 1.397. The barrier between the first two is K = 4.23 MJ/m³, to within about 0.22 from the k-points and how they are summed.", "In meV per magnetic atom, the energy along [1 0 0.16] less that along [0.05 0 1] is made of +0.275 from spin–orbit coupling in second variation with smearing, +0.032 from removing the smearing and +0.000 from the dipolar fields between the atoms (without a sample's shape). Half the change in each element's spin–orbit energy is Ni +0.152, Ir +0.085. That splits what two elements cause together equally between them, and would add up to the first part if second order were exact.", "Orbital moments are means over a site's atoms, projected on orthogonalised (Löwdin) atomic orbitals, in second variation, and positive where parallel to the atom's spin.", "The dipolar part is summed over the spin density of the run without spin–orbit coupling. It leaves out each atom's field on itself, taking an atom to be all the points that lie nearest to it.", "In its projected form, r²SCAN sees the spin density only along the direction that is being tested, so a tilt of the spins away from that direction has no exchange field. Symmetry lets the spins cant when they lie along some of these directions. The projected form leaves out the energy of that canting, which can exceed the whole anisotropy, and reverse its sign.", "The finest k-mesh has 26,244 points. The directions' energies are summed on it by tetrahedra, which have no smearing but converge more slowly with the k-mesh. The density, the spin and orbital moments and the elements' shares have a Gaussian smearing of 0.1 eV. The PAW data and the cutoff, of 627 eV, are the defaults of the DFT code.", "The remaining notes are on the crystal's structure and ground state.", "Another structure of this formula, one from Alexandria in space group Pnma, lies 6 meV per atom below the crystal."]}, "run_times": {"this_property": ["r²SCAN single point (4 atoms, 972 k-points, spin-polarised): 22 s on 4 vCPUs (Intel Xeon).", "NumPy and SciPy, dipolar sum over the spin density: 1 s on 4 vCPUs (Intel Xeon).", "r²SCAN single point with force-theorem magnetic anisotropy, continued from the converged state, 2 runs (4 atoms, 972 k-points, spin-polarised): 3.3 min (7,776-point k-mesh for the non-self-consistent bands) and 10 min (26,244-point k-mesh for the non-self-consistent bands) on 4 vCPUs (Intel Xeon).", "Together these used 55 vCPU-minutes."]}}